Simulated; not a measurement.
{"formula": "Sr3Ag2O5", "space_group": "Immm", "property": "electric field gradients and quadrupole couplings", "method": {"name": "r²SCAN", "program": "dft", "known_error": "In our tests on 74 crystals, 83 quadrupole couplings of various elements lay typically 10% from the measured ones, and within 25% four times in five, though small ones can be far off."}, "notes": ["The gradients are for atoms at rest. Vzz is the tensor's principal value of largest size. A coupling is the size of eQVzz/h, for the isotope's tabulated quadrupole moment Q (Stone, IAEA, INDC(NDS)-0833, 2021). A site's number counts its element's sites in the structure's order."], "caution": "Some of these results are doubtful; see the notes after them.", "structure": {"cell": {"a": 3.426, "b": 4.174, "c": 21.426}, "sites": [["Ag", "4i", 0, 0, 0.4015], ["Sr", "2a", 0, 0, 0], ["Sr", "4i", 0, 0, 0.188], ["O", "2c", 0.5, 0.5, 0], ["O", "4i", 0, 0, 0.3023], ["O", "4j", 0.5, 0, 0.0968]], "relaxed_in": "r²SCAN", "starting_structure": "a calculated one, made by putting other elements into a structure from the Materials Project or the Crystallography Open Database and relaxing it with the learned potential PET-OMat"}, "values": {"sites": {"Ag": {"Vzz_1e21_V_per_m2": 14.5, "asymmetry": 0.07}, "Sr1": {"Vzz_1e21_V_per_m2": -2.07, "asymmetry": 0.23, "isotope": "87Sr", "quadrupole_coupling_size_MHz": 15.2, "highest_NQR_line_MHz": 2.53}, "Sr2": {"Vzz_1e21_V_per_m2": -3.64, "asymmetry": 0.67, "isotope": "87Sr", "quadrupole_coupling_size_MHz": 26.9, "highest_NQR_line_MHz": 4.31}, "O1": {"Vzz_1e21_V_per_m2": 14.4, "asymmetry": 0.19, "Vzz_axis": "along c (towards a neighbouring Ag)", "isotope": "17O", "quadrupole_coupling_size_MHz": 8.94, "highest_NQR_line_MHz": 2.66}, "O2": {"Vzz_1e21_V_per_m2": 8.08, "asymmetry": 0.03, "Vzz_axis": "along c (towards a neighbouring Ag)", "isotope": "17O", "quadrupole_coupling_size_MHz": 5.0, "highest_NQR_line_MHz": 1.5}, "O3": {"Vzz_1e21_V_per_m2": 14.8, "asymmetry": 0.17, "Vzz_axis": "along b (towards a neighbouring Ag)", "isotope": "17O", "quadrupole_coupling_size_MHz": 9.15, "highest_NQR_line_MHz": 2.73}}}, "ground_state": {"method": "r²SCAN", "program": "dft", "energy_above_hull_meV_per_atom": 5, "magnetic_order": "none"}, "notes_on_the_results": {"notes": ["By Löwdin's projections, O1's p orbital along the axis of Vzz holds 1.46 electrons, and the two across it 1.78 each on average; O2's p orbital along the axis of Vzz holds 1.54 electrons, and the two across it 1.73 each on average; O3's p orbital along the axis of Vzz holds 1.44 electrons, and the two across it 1.78 each on average. These counts move charge from anions to cations, so they compare only between sites with like neighbours, and to about 0.03 electron. In our tests such counts followed large changes of a gradient, but not always those of about 10%.", "At Ag, Sr1 and Sr2, a coarser mesh of k-points may change the gradient by up to a quarter, or by 0.04 × 10²¹ V/m² where it is small.", "The remaining notes are on the crystal's structure and ground state.", "By the formula's charges, there are holes on its Ag or its anions, which r²SCAN may spread too far. So the real crystal may have moments or a gap, as most other salts with such holes do in our calculations."]}, "run_times": {"this_property": ["r²SCAN single point with electric field gradients, 2 runs (10 atoms): 13 s (1,280 k-points) and 18 s (2,700 k-points) on 16 vCPUs (AMD EPYC).", "r²SCAN single point (10 atoms, 675 k-points): 30 s on 4 vCPUs (AMD EPYC).", "Together these used 10 vCPU-minutes."]}}